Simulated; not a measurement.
{"material": "amorphous Sb₂₇Se₃₈Te₃₅", "nominal_atomic_percent": {"Sb": 27.0, "Se": 38.0, "Te": 35.0}, "how_its_cells_were_made": "A learned potential (a NEP) cooled 6 melts of about 100 atoms (starting temperature 1200 K) at 0.7 K/ps, under 0.3 GPa, and another, PET-MAD, annealed them. VASP, in r²SCAN+rVV10 without spin, then relaxed each glass's atoms and volume at 0 K. The melts were cooled under a load, which was chosen to bring six trial glasses near their measured densities. So fast a quench leaves more disorder than a real glass has, and the composition may really crystallise or unmix.", "cell": "Number 5 of 6. One cell's values scatter about the glass's.", "atoms_in_the_cell": {"Sb": 26, "Se": 37, "Te": 34}, "structure": {"method": "A learned potential's quench, last relaxed in r²SCAN+rVV10 by our DFT code.", "cubic_cell_side_angstrom": 14.635, "positions_angstrom": {"Sb": [[9.07, 9.81, 10.15], [13.47, 14.62, 9.72], [7.11, 13.79, 3.37], [5.94, 8.22, 12.52], [5.05, 10.99, 1.27], [0.25, 4.81, 10.5], [0.73, 11.0, 3.95], [3.54, 2.27, 5.6], [14.23, 14.36, 2.25], [14.36, 1.33, 6.49], [8.76, 10.05, 3.25], [9.94, 7.98, 13.57], [6.77, 1.02, 6.97], [0.1, 3.58, 3.5], [12.75, 8.92, 10.67], [7.96, 11.68, 6.72], [3.75, 4.71, 11.68], [2.77, 7.27, 0.49], [13.26, 11.42, 7.27], [11.17, 1.0, 13.02], [1.78, 6.94, 4.33], [7.86, 13.61, 10.29], [2.9, 8.15, 9.65], [8.59, 7.45, 6.85], [12.15, 7.37, 4.88], [8.61, 12.12, 14.08]], "Se": [[5.11, 14.62, 5.27], [2.45, 5.04, 2.59], [14.01, 6.47, 3.22], [3.28, 9.61, 13.74], [9.69, 12.13, 8.65], [4.82, 2.73, 7.74], [6.63, 7.68, 5.04], [13.39, 2.41, 8.71], [7.1, 11.54, 11.6], [2.42, 3.75, 9.59], [7.37, 3.27, 4.64], [12.37, 2.61, 4.75], [3.76, 8.77, 7.28], [6.27, 13.03, 0.22], [13.83, 11.17, 9.81], [3.01, 8.67, 2.73], [0.11, 9.21, 5.68], [9.91, 10.22, 5.58], [5.19, 6.36, 14.24], [11.06, 10.18, 12.45], [8.84, 0.3, 13.95], [10.99, 8.43, 8.86], [5.01, 6.56, 10.24], [1.66, 6.21, 12.23], [7.66, 5.14, 7.76], [6.32, 2.85, 10.91], [10.39, 5.47, 4.2], [13.25, 12.62, 4.0], [11.1, 14.2, 10.87], [8.3, 7.33, 11.56], [12.45, 13.98, 7.38], [6.07, 13.47, 8.42], [1.25, 1.09, 3.75], [7.22, 9.04, 8.39], [8.77, 13.92, 5.43], [11.56, 4.42, 10.86], [14.62, 1.17, 12.36]], "Te": [[9.74, 2.0, 9.21], [11.12, 8.59, 2.02], [3.22, 12.43, 11.82], [0.53, 2.72, 14.38], [12.17, 13.4, 14.44], [5.94, 0.71, 12.19], [4.71, 6.5, 6.19], [4.11, 10.71, 9.61], [12.45, 5.88, 12.69], [9.33, 4.98, 0.13], [8.97, 3.65, 11.27], [7.6, 9.24, 0.2], [9.68, 3.77, 7.01], [0.84, 9.9, 12.79], [14.63, 13.32, 13.06], [3.56, 0.29, 10.75], [1.95, 14.52, 7.84], [8.29, 2.1, 2.5], [4.21, 2.07, 1.6], [9.66, 12.53, 2.23], [11.88, 1.31, 2.59], [2.88, 12.79, 1.92], [6.59, 3.18, 0.6], [3.17, 0.03, 14.58], [5.97, 11.17, 4.05], [12.7, 3.97, 0.17], [12.29, 5.65, 7.31], [5.01, 4.21, 3.85], [14.26, 8.3, 0.02], [1.42, 11.99, 6.85], [8.89, 6.51, 2.38], [14.58, 7.0, 8.6], [1.08, 4.08, 6.15], [13.47, 10.39, 1.71]]}}, "density": {"method": "The volume that VASP's r²SCAN+rVV10 gave after the learned potential's quench.", "known_error": "It was about 4% under the measured density in 32 chalcogenide glasses and films.", "g_per_cm3": 5.52}, "thermal_conductivity": {"method": "Calculated by the harmonic theory of Allen and Feldman, in r²SCAN+rVV10 without spin, by our plane-wave PAW DFT code. That relaxed the cell's atoms again at its volume, to 0.003 eV/Å, and found its force constants by perturbation theory, at 300 eV and Γ. They were interpolated to 4×4×4 wavevectors. The long-ranged forces of the Born charges are left out in this cell, where the filled and empty levels at that k-point, which may be a defect's, lie within 0.5 eV, and the levels there are smeared by 0.05 eV. A mode's diffusivity sums its couplings to the others by the heat flux, and we gave that sum's delta function a Gaussian's standard deviation of 0.3 meV, which is four spacings of the lower half of the modes. The modes have Bose–Einstein statistics, and the structure is frozen at every temperature. Anharmonicity, the long free paths of sound waves, any electrons' heat and a film's interfaces are left out.", "known_error": "It usually reads low, and it failed its check on changes. For about 35 chalcogenide glasses and films at room temperature, it gave a median of about 0.75 of the measured value, and 0.6 to 1.15 for eight in ten. Most bulk selenides read about 0.7, as did Ge₂Sb₂Te₅, the best-measured film, while one laboratory's films and two Te-rich glasses mostly read high. It followed the changes among bulk Ge–Ga–Se glasses, but among like tellurides it did worse than assuming none. Other temperatures are unchecked, and many such glasses soften or crystallise below 600 K.", "cautions": ["Some of these results are doubtful; see the notes after them."], "at_300_k_w_per_m_k": 0.177, "along_x_y_and_z_at_300_k_w_per_m_k": [0.175, 0.175, 0.181], "by_temperature_w_per_m_k": {"100 K": 0.164, "150 K": 0.172, "200 K": 0.175, "250 K": 0.176, "300 K": 0.177, "400 K": 0.178, "500 K": 0.178, "600 K": 0.178}, "notes_on_the_results": {"cautions": ["In this cell, some interpolated modes away from Γ are imaginary, and are left out."]}}, "run_times": ["r²SCAN+rVV10 relaxation, perturbation theory and Allen–Feldman sums in our DFT code (97 atoms): 964 s on 16 vCPUs (AMD EPYC)."]}